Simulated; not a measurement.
{"formula": "Cd2SnCl8", "space_group": "I-42m", "property": "spin–orbit splittings at the band edges", "method": {"name": "r²SCAN with spin–orbit coupling", "program": "dft", "known_error": "In our tests on 11 semiconductors with no atom heavier than tellurium, r²SCAN's split-off energies were typically 5% under the measured ones (in Carrier and Wei, arXiv:cond-mat/0403409), while its gaps are usually too narrow, and its spin splittings have had only one test against measurement (Sakano et al., arXiv:1205.3005)."}, "notes": ["The bands, and so the gap, were made self-consistent with spin–orbit coupling, with no atom moved.", "The remaining notes are on the crystal's structure and ground state.", "The gap of a halide in r²SCAN+rVV10 is typically 25 to 35% too narrow, by our tests."], "caution": "The crystal's structure or ground state is in some doubt; see the notes after the results.", "structure": {"cell": {"a": 5.626, "c": 20.3}, "sites": [["Cd", "4e", 0, 0, 0.2398], ["Sn", "2a", 0, 0, 0], ["Cl", "8i", 0.2389, 0.2389, 0.0638], ["Cl", "8i", 0.2346, 0.2346, 0.3219]], "relaxed_in": "r²SCAN+rVV10", "starting_structure": "a calculated one from the Open Quantum Materials Database"}, "values": {"r²SCAN_gap_without_the_coupling_eV": 3.55, "r²SCAN_gap_with_the_coupling_eV": 3.53, "valence_top_at": "Γ", "conduction_bottom_at": "Γ", "valence_split_off_energy_eV": 0.092, "valence_spin_splitting_meV": 0, "valence_spin_splitting_coefficient_α_eV_Å": "under 0.05", "conduction_spin_splitting_meV": 0, "conduction_spin_splitting_coefficient_α_eV_Å": "under 0.05"}, "ground_state": {"method": "r²SCAN+rVV10", "program": "dft", "energy_above_hull_meV_per_atom": 68, "magnetic_order": "none"}, "notes_on_the_results": {"notes": ["Without the coupling, the valence edge at Γ has three levels within 124 meV. With it, the second pair of levels there lies 41 meV lower than the first, and the third 171 meV lower. That fits one threefold level which the crystal field has split, with a split-off energy of 92 meV, though the levels' orbitals weren't examined.", "Without the coupling, the conduction edge isn't a threefold level that lies clear of the other bands, so it gets no split-off energy.", "Spins at the valence edge: the band's two branches lie within 1 meV of each other. Near Γ they have no splitting that is linear in k, or one with a coefficient under 0.05 eV Å. The fit gives about 0.035, which is too small to be resolved here.", "Spins at the conduction edge: the band's two branches lie within 1 meV of each other. Near Γ they have no splitting that is linear in k, or one with a coefficient under 0.05 eV Å.", "The remaining notes are on the crystal's structure and ground state.", "The crystal's relaxation moved far from the starting structure."]}, "run_times": {"this_property": ["r²SCAN single point, 2 runs (11 atoms): 12 s (32 k-points) and 21 s (147 k-points) on 4 vCPUs (Intel Xeon).", "r²SCAN single point with band energies, 2 runs (11 atoms, 32 k-points): 6 s (bands at 3 k-points) and 33 s (bands at 49 k-points) on 4 vCPUs (Intel Xeon).", "r²SCAN+SOC single point with band energies (11 atoms, 32 k-points, with a search for the band edges over many further k-points): 36 s on 16 vCPUs (Intel Xeon).", "Together these used 14 vCPU-minutes."]}}